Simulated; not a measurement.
{"series": "Rh(CO)*, on the clean faces of conductors", "what_changes": "the face", "about": "These values are gathered from the members' own records, and the series may have further members that aren't given here. A pair of members is compared in the methods that have both. The methods disagree on it if two put it in opposite orders, each by more than any stated margin, and it's otherwise too close to tell if one is within that margin. Signs are counted likewise. A percentage is null where the mean size is within the margin. Agreement between methods doesn't show that they're right.", "quantities": [{"quantity": "the energy of Rh(solid) + CH4(g) + H2O(g) → Rh(CO)* + 3 H2(g), in eV", "methods_and_checks": ["Plane-wave PAW DFT. rev-vdW-DF2 made the structures and vibrations, from starts that learned potentials proposed, and r²SCAN+rVV10, optB88-vdW and RPBE are single points on those structures. optB88-vdW is close kin to rev-vdW-DF2, so their agreement shows little, and RPBE has no dispersion, so it binds large fragments too weakly. A star marks what is adsorbed. Each fragment is alone in its cell on a clean face, where a film that grows is crowded and rough. Energies are electronic, with no zero-point energy unless they say so. Against 9 binding energies of H, O and small molecules on Ru, Rh and Ir, derived from measurements, the mean absolute error was 0.33 eV (29% of the mean size) in rev-vdW-DF2, 0.49 (43%) in r²SCAN+rVV10, 0.33 (29%) in optB88-vdW and 0.29 (25%) in RPBE. In rev-vdW-DF2, all of them were too strong. RPBE's error is mostly that of NH₃ and two alkanes, which it binds too weakly or not at all. In rev-vdW-DF2, 7 differences between them of over 0.2 eV (0.61 on average) were 25% off, and 100% had the right sign. So rev-vdW-DF2 missed our pass mark (0.2 eV and 25%, with differences under 50% off and 85% right in sign). Trends between faces are barely tested. No measured case had a halogen, a precursor or a large ligand, or was on Mo or a compound. In all 26 whole reactions that were checked against tabulated enthalpies (of metal halides, carbonyls and RuO₄), all four methods put the way from the gaseous precursor to the film too far uphill, by a mean 1.6 to 1.9 eV a molecule (47% to 57% of the mean size). Their spread doesn't show this error, and how it's shared among the steps is unknown."], "members": [{"member": "MnP-type RhSi(011)", "rev-vdW-DF2": 1.33, "r²SCAN+rVV10": 1.54, "optB88-vdW": 1.21, "RPBE": 1.51}, {"member": "Rh(100)", "rev-vdW-DF2": 1.58, "r²SCAN+rVV10": 1.67, "optB88-vdW": 1.49, "RPBE": 1.91}, {"member": "Rh(111)", "rev-vdW-DF2": 2.05, "r²SCAN+rVV10": 2.22, "optB88-vdW": 1.92, "RPBE": 2.25}, {"member": "Rh(211)", "rev-vdW-DF2": 1.02, "r²SCAN+rVV10": 1.13, "optB88-vdW": 0.97, "RPBE": 1.35}, {"member": "RhAl(110)", "rev-vdW-DF2": 1.74, "r²SCAN+rVV10": 1.92, "optB88-vdW": 1.57, "RPBE": 1.8}], "agreement": {"margin": 0.05, "all methods but RPBE": {"on_each_member's_sign": {"agree": 5, "disagree": 0}, "on_each_pair's_order": {"agree": 10, "disagree": 0}}, "all methods": {"on_each_member's_sign": {"agree": 5, "disagree": 0}, "on_each_pair's_order": {"agree": 9, "disagree": 1}}, "r²SCAN+rVV10 against rev-vdW-DF2": {"on_each_member's_sign": {"agree": 5, "disagree": 0}, "on_each_pair's_order": {"agree": 10, "disagree": 0}, "mean_difference": 0.152, "mean_absolute_difference_as_percent_of_the_mean_size": 9.8, "mean_absolute_difference_in_changes_between_members_as_percent_of_their_mean_size": 12.6}, "optB88-vdW against rev-vdW-DF2": {"on_each_member's_sign": {"agree": 5, "disagree": 0}, "on_each_pair's_order": {"agree": 10, "disagree": 0}, "mean_difference": -0.112, "mean_absolute_difference_as_percent_of_the_mean_size": 7.3, "mean_absolute_difference_in_changes_between_members_as_percent_of_their_mean_size": 11.3}, "RPBE against rev-vdW-DF2": {"on_each_member's_sign": {"agree": 5, "disagree": 0}, "on_each_pair's_order": {"agree": 9, "disagree": 1}, "mean_difference": 0.22, "mean_absolute_difference_as_percent_of_the_mean_size": 14.2, "mean_absolute_difference_in_changes_between_members_as_percent_of_their_mean_size": 27.9}}}]}